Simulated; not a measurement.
{"formula": "Ti3Sb", "space_group": "I4/mcm", "property": "electric field gradients and quadrupole couplings", "method": {"name": "r²SCAN", "program": "dft", "known_error": "In our tests on 74 crystals, none a known magnet or with a U, 83 quadrupole couplings lay typically 10% from the measured ones, but small ones can be far off, and in four salts with nearly degenerate d orbitals Fe's Mössbauer splittings were mostly 1.6 to 3 times too large."}, "notes": ["The gradients are for atoms at rest. Vzz is the tensor's principal value of largest size. A coupling is the size of eQVzz/h, for the isotope's tabulated quadrupole moment Q (Stone, IAEA, INDC(NDS)-0833, 2021). A site's number counts its element's sites in the structure's order.", "Spin–orbit coupling is left out, which can move the gradients at and beside Sb. In our tests it moved some heavy elements' by next to nothing, and Bi's in Bi₂Se₃ by over half.", "The gradients are those of the magnetic state, whose order, uneven filling of the orbitals or slight distortion can give a site a gradient or an asymmetry that the structure's symmetry forbids. Where it makes a site's atoms differ, the largest is given. An NQR line leaves out the hyperfine field of that order, which would split it.", "The remaining notes are on the crystal's structure and ground state.", "A real form can lie above another if it is made at high pressure or temperature. DFT can also misrank two forms, as r²SCAN puts rutile above anatase, and hcp Co above bcc."], "caution": "Some of these results are doubtful; see the notes after them.", "values": {"sites": {"Ti1": {"Vzz_1e21_V_per_m2": 4.18, "asymmetry": 0.0, "isotope": "49Ti", "quadrupole_coupling_size_MHz": 24.9, "highest_NQR_line_MHz": 5.34}, "Ti2": {"Vzz_1e21_V_per_m2": -1.98, "asymmetry": 0.0, "isotope": "49Ti", "quadrupole_coupling_size_MHz": 11.8, "highest_NQR_line_MHz": 2.54}, "Ti3": {"Vzz_1e21_V_per_m2": -1.37, "asymmetry": 0.98, "isotope": "49Ti", "quadrupole_coupling_size_MHz": 8.16, "highest_NQR_line_MHz": 1.57}, "Sb": {"Vzz_1e21_V_per_m2": -12.7, "asymmetry": 0.88, "Vzz_axis": "at right angles to c", "isotope": "121Sb", "quadrupole_coupling_size_MHz": 166, "highest_NQR_line_MHz": 44.8}}}, "structure": {"cell": {"a": 10.545, "c": 5.236}, "sites": [["Ti", "4a", 0, 0, 0.25], ["Ti", "4b", 0, 0.5, 0.25], ["Ti", "16k", 0.0761, 0.2161, 0], ["Sb", "8h", 0.1623, 0.6623, 0]], "relaxed_in": "r²SCAN", "starting_structure": "a calculated one from the Materials Project"}, "ground_state": {"method": "r²SCAN", "program": "dft", "energy_above_hull_meV_per_atom": 78, "magnetic_order": "antiferromagnetic", "kind_of_order_is_decided_in_this_method": false}, "notes_on_the_results": {"notes": ["By Löwdin's projections, Sb's p orbital along the axis of Vzz holds 1.34 electrons, and the two across it 1.28 each on average. These counts move charge from anions to cations, so they compare only between sites with like neighbours, and to about 0.03 electron. In our tests an imbalance of under 0.2 electron followed the gradient poorly.", "At Ti1, Ti2 and Ti3, a coarser mesh of k-points may change the gradient by up to a quarter, or by 0.04 × 10²¹ V/m² where it is small.", "Where the asymmetry is near 1, Vzz's sign and axis say little.", "The remaining notes are on the crystal's structure and ground state.", "The crystal lies 78 meV per atom above another structure of this formula, a measured one (COD 1531827) in space group Pm-3n.", "The magnetic order is undecided, since the lowest states are too close to rank with confidence. Only some starts reach its moments, and DFT often gives such a metal moments that the real one lacks, so this one's may not be real."]}, "run_times": {"this_property": ["r²SCAN single point with electric field gradients, 2 runs (32 atoms, spin-polarised): 45 s (90 k-points) and 67 s (180 k-points) on 16 vCPUs (AMD EPYC).", "r²SCAN single point (32 atoms, 160 k-points, spin-polarised): 86 s on 16 vCPUs (AMD EPYC).", "Together these used 53 vCPU-minutes."]}}